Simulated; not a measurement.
{"formula": "Sc2Pt4GaAl", "space_group": "Amm2", "property": "electric field gradients and quadrupole couplings", "method": {"name": "r²SCAN", "program": "dft", "known_error": "These runs use's own PAW data, which differ from the ground state's."}, "notes": ["The gradients are for atoms at rest. Vzz is the tensor's principal value of largest size. A coupling is the size of eQVzz/h, for the isotope's tabulated quadrupole moment Q (Stone, IAEA, INDC(NDS)-0833, 2021). A site's number counts its element's sites in the structure's order.", "Spin–orbit coupling is left out, which can move the gradients at and beside Pt. In our tests it moved some heavy elements' by next to nothing, and Bi's in Bi₂Se₃ by over half."], "caution": "Some of these results are doubtful; see the notes after them.", "structure": {"cell": {"a": 7.186, "b": 3.454, "c": 10.638}, "sites": [["Sc", "2a", 0, 0, 0], ["Sc", "2b", 0.5, 0, 0.0682], ["Pt", "4c", 0.2059, 0, 0.6614], ["Pt", "4c", 0.2987, 0, 0.4038], ["Ga", "2a", 0, 0, 0.276], ["Al", "2b", 0.5, 0, 0.7934]], "relaxed_in": "r²SCAN", "starting_structure": "a calculated one from the Open Quantum Materials Database"}, "values": {"sites": {"Sc1": {"Vzz_1e21_V_per_m2": 2.02, "asymmetry": 0.58, "isotope": "45Sc", "quadrupole_coupling_size_MHz": 10.7, "highest_NQR_line_MHz": 2.22}, "Sc2": {"Vzz_1e21_V_per_m2": 1.91, "asymmetry": 0.81, "isotope": "45Sc", "quadrupole_coupling_size_MHz": 10.2, "highest_NQR_line_MHz": 2.03}, "Pt1": {"Vzz_1e21_V_per_m2": 20.4, "asymmetry": 0.87, "Vzz_axis": "along b"}, "Pt2": {"Vzz_1e21_V_per_m2": 24.6, "asymmetry": 0.8, "Vzz_axis": "along b"}, "Ga": {"Vzz_1e21_V_per_m2": 4.68, "asymmetry": 0.47, "isotope": "69Ga", "quadrupole_coupling_size_MHz": 19.3, "highest_NQR_line_MHz": 10.0}, "Al": {"Vzz_1e21_V_per_m2": 1.15, "asymmetry": 0.69, "isotope": "27Al", "quadrupole_coupling_size_MHz": 4.07, "highest_NQR_line_MHz": 1.13}}}, "ground_state": {"method": "r²SCAN", "program": "dft", "energy_above_hull_meV_per_atom": 37, "magnetic_order": "none"}, "notes_on_the_results": {"notes": ["By Löwdin's projections in the DFT code, Pt1's d orbitals hold 9.04 electrons, and dxy + dx²−y² − (dxz + dyz)/2 − dz² is −0.06, with z along the axis of Vzz; Pt2's d orbitals hold 9.04 electrons, and dxy + dx²−y² − (dxz + dyz)/2 − dz² is −0.06, with z along the axis of Vzz. These counts move charge from anions to cations, so they compare only between sites with like neighbours, and to about 0.03 electron. A positive imbalance makes Vzz more positive, but uneven p orbitals, which aren't counted, often outweigh it.", "The gradient at Pt1 and Pt2 is what is left of large parts that cancel.", "At Sc1, Sc2, Ga and Al, a coarser mesh of k-points may change the gradient by up to a quarter, or by 0.04 × 10²¹ V/m² where it is small.", "We haven't compared a gradient at Pt1 and Pt2 with measurement, so the known error doesn't cover it.", "Where the asymmetry is near 1, Vzz's sign and axis say little."]}, "run_times": {"this_property": ["r²SCAN single point with electric field gradients (8 atoms, 3,072 k-points): 2.8 min on 4 vCPUs (Intel Xeon).", "r²SCAN single point with electric field gradients on a coarser k-mesh as a check (8 atoms, 1,500 k-points): 2.4 min on 4 vCPUs (Intel Xeon).", "r²SCAN single point (8 atoms, 750 k-points): 41 s on 4 vCPUs (AMD EPYC).", "Together these used 23 vCPU-minutes."]}}